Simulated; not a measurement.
{"film": "amorphous In–Ga–Zn oxide (In:Ga:Zn = 2:1:2)", "defect": "an oxygen vacancy", "method": "Plane-wave PAW DFT in VASP 6.6.1, with the potentials In_d, Ga_d_GW, Zn, O and H, at 450 eV, in a periodic amorphous cell of about 72 metal atoms, made self-consistent at the one k-point (¼, ¼, ¼). Each run begins with a rough one in PBEsol, which in a charged cell gives a BRMIX warning, as it starts from neutral atoms. Every run is a single point at a structure that r²SCAN relaxed in our DFT code, in a cell that a learned potential had quenched. A defect's structure is a minimum from a search about one site. It needn't be the lowest there, nor its charge the stable one. The cell has one defect for about 100 O, and a uniform background cancels any charge. Its O are matched to the perfect film's by the least movement, which also names any vacant site, and a distance from the defect is from the nearest of that site and its H. The O K edge is the absorption of X-rays by one O's 1s electron, in the dipole approximation, as the mean of three polarisations. The cell is made self-consistent, without spin, with a whole 1s electron or half of one taken from that O and from the cell, in the meta-GGA r²SCAN or LAK. With that density held, the empty levels are found at four special k-points. A line's energy is its level, plus the cost in total energy of the whole hole in the same functional, plus one constant for each method, which puts crystalline ZnO's highest peak at 537.6 eV, the median of seven published spectra, which span 1.1 eV. Lines are Gaussians, 1 eV wide at half height, and there are no vibrations or excitations of a second electron. Everything is for 528 to 548 eV. The edge is where the cross-section first reaches 0.25 Mb, the mean energy is weighted by it, and a peak is a maximum that stands out by 3% of the highest. An initial-state shift is the depth of r²SCAN's 1s level with no hole, less the mean in the perfect cell. For that, the levels of the half of the atoms that lie furthest from the defect are aligned with the perfect cell's. The O is the hydroxyl's, or at a vacancy the one within 4 Å whose level the vacancy changes most, up or down. It's compared with the O at the same site of the perfect film. A film's spectrum would be the mean over all its O. In, Ga and Zn count as bonded to O within 2.65, 2.35 and 2.5 Å, and to H within 2.45, 2.2 and 2.25, and H to O within 1.3.", "film's_making": "The film is modelled by 7 cubic, periodic and stoichiometric cells of 161 atoms, with no surface and no hydrogen of their own. A learned potential cooled each from a melt, at 10 K/ps from 1,900 to 700 K, at no pressure. 1 more of this film's cells was dropped for beginning to crystallise. r²SCAN relaxed the cells to zero pressure, though a cube keeps a shear stress of about 1 GPa, and aged them: it put a vacancy (neutral, and +2) or a proton at each O, or a hydride beside each metal atom, relaxed, undid that and relaxed again, and kept any form that was over 0.04 eV lower with no O–O or metal–metal bond. A wider search can still find lower ones. A sputtered or ALD film isn't made so, and its structure may differ.", "known_errors": "At three sites in r²SCAN with a whole hole, a 3×3×3 mesh in place of the four k-points changed the cross-section by 1% on average, and moved the edge and peaks by at most 0.1 eV, though a faint peak can come or go. No larger cell was tried, and no second code has repeated a spectrum.", "lab_check": "Six measured peaks of crystalline β-Ga₂O₃, In₂O₃ and Mg(OH)₂ were compared with our nearest ones. On the scale that we had fixed beforehand, from the highest peaks of ZnO and MgO, r²SCAN's with a whole hole were 1.0 eV off on average, or 30% of the peaks' spacing, which misses our bar of 15%. That matched different peaks of MgO, so after seeing the spectra we set the scale here on ZnO alone. On it the miss is 0.5 eV (15%) with a whole hole in either functional, which is no fresh test. Half a hole does as well on the oxides, but gives no separate first peak in the hydroxide. The heights weren't checked, and we found no measured spectrum of a film like these or of a defect.", "series": "O K edges: oxygen vacancies in amorphous In–Ga–Zn oxide (In:Ga:Zn = 2:1:2)", "cell": {"name": "cell 7, site 159", "atoms_with_no_defect": "In28 Ga14 Zn28 O91", "side_Å": 12.69, "film's_density_g/cm³": 6.03}, "charge": "0", "metals_about_the_vacant_site_in_the_perfect_film": "In2GaZn", "atoms_within_4_Å_of_the_defect_or_described_below,_by_their_numbers_in_this_cell,_xyz_in_Å": "the vacant site: 0.00 0.00 0.00; Zn 69: 0.43 -0.86 -1.14; Ga 34: -0.96 -0.85 0.91; In 14: 0.85 2.51 -0.14; O 108: 0.42 1.92 1.81; In 1: 1.83 0.09 2.01; O 98: -2.47 0.31 1.15; O 111: 2.52 1.19 0.36; O 86: 0.07 -0.98 2.64; O 101: 2.08 -0.51 -2.04; O 109: -1.74 -2.61 0.68; Zn 63: -1.52 2.08 1.97; O 140: 0.20 -2.68 -1.89; O 131: 0.17 2.60 -2.05; O 78: -1.84 2.80 0.05; O 74: 3.04 -1.35 1.19; In 4: 3.61 -0.41 -0.67; O 126: -0.40 0.28 -3.73", "O": "atom 126", "is": "the most changed O within 4 Å", "neighbours_(and_how_many_O_each_metal_has)": "Ga at 1.87 Å (4 O), In at 2.08 Å (5 O), In at 2.19 Å (6 O)", "from_the_defect_Å": 3.76, "in_the_perfect_film": "Ga at 1.91 Å (5 O), In at 2.13 Å (5 O), Zn at 2.17 Å (4 O), In at 2.30 Å (6 O)", "moved_from_there_Å": 0.16, "initial-state_shift_in_r²SCAN_eV": 0.07, "of_which_the_change_from_the_perfect_film_eV": -0.41, "absorption_in_the_perfect_film": {"cross-section_in_Mb_at_every_0.5_eV_from_528_eV": {"r²SCAN, whole hole": "0.00 0.00 0.00 0.00 0.00 0.01 0.04 0.12 0.25 0.43 0.64 0.92 1.16 1.32 1.26 0.95 0.73 0.67 0.69 0.68 0.71 0.73 0.64 0.52 0.45 0.44 0.40 0.35 0.33 0.33 0.33 0.32 0.30 0.30 0.32 0.34 0.36 0.37 0.37 0.37 0.36", "r²SCAN, half a hole": "0.00 0.00 0.00 0.00 0.00 0.02 0.07 0.15 0.27 0.42 0.64 0.90 1.10 1.24 1.30 1.12 0.94 0.91 0.90 0.89 0.99 0.96 0.79 0.67 0.63 0.59 0.51 0.45 0.43 0.42 0.40 0.37 0.35 0.36 0.37 0.39 0.40 0.42 0.42 0.40 0.39", "LAK, whole hole": "0.00 0.00 0.00 0.00 0.00 0.01 0.05 0.13 0.26 0.42 0.65 0.96 1.23 1.35 1.20 0.87 0.68 0.63 0.65 0.65 0.67 0.68 0.60 0.49 0.42 0.41 0.39 0.35 0.33 0.33 0.33 0.31 0.30 0.29 0.31 0.34 0.36 0.37 0.37 0.37 0.36"}, "peaks_in_eV_(and_Mb)": {"r²SCAN, whole hole": "534.6 (1.33), 538.4 (0.73)", "r²SCAN, half a hole": "534.9 (1.30), 538.2 (1.01)", "LAK, whole hole": "534.5 (1.35), 538.3 (0.68)"}, "edge_eV": {"r²SCAN, whole hole": 532.0, "r²SCAN, half a hole": 531.91, "LAK, whole hole": 531.98}, "mean_energy_eV": {"r²SCAN, whole hole": 538.25, "r²SCAN, half a hole": 538.44, "LAK, whole hole": 538.21}}, "absorption_with_the_defect": {"cross-section_in_Mb_at_every_0.5_eV_from_528_eV": {"r²SCAN, whole hole": "0.00 0.00 0.00 0.00 0.00 0.03 0.10 0.21 0.36 0.58 0.81 1.00 1.05 0.95 0.84 0.76 0.71 0.66 0.69 0.76 0.76 0.71 0.63 0.50 0.43 0.42 0.41 0.37 0.33 0.31 0.31 0.30 0.29 0.31 0.33 0.37 0.44 0.47 0.44 0.39 0.38", "r²SCAN, half a hole": "0.00 0.00 0.00 0.00 0.02 0.06 0.12 0.21 0.36 0.59 0.86 1.01 0.95 0.94 0.95 0.89 0.83 0.85 0.92 0.99 1.01 0.91 0.75 0.62 0.58 0.58 0.53 0.46 0.42 0.41 0.38 0.35 0.35 0.35 0.38 0.44 0.49 0.50 0.46 0.43 0.41", "LAK, whole hole": "0.00 0.00 0.00 0.00 0.00 0.04 0.12 0.21 0.35 0.57 0.83 1.01 1.04 0.95 0.85 0.76 0.67 0.61 0.65 0.73 0.73 0.68 0.59 0.47 0.40 0.40 0.40 0.36 0.32 0.31 0.31 0.30 0.29 0.30 0.32 0.37 0.44 0.46 0.43 0.39 0.38"}, "peaks_in_eV_(and_Mb)": {"r²SCAN, whole hole": "533.8 (1.06), 537.7 (0.77), 546.4 (0.47)", "r²SCAN, half a hole": "533.5 (1.01), 537.8 (1.02), 546.3 (0.50)", "LAK, whole hole": "533.8 (1.05), 537.7 (0.74), 546.3 (0.46)"}, "edge_eV": {"r²SCAN, whole hole": 531.65, "r²SCAN, half a hole": 531.64, "LAK, whole hole": 531.66}, "mean_energy_eV": {"r²SCAN, whole hole": 538.36, "r²SCAN, half a hole": 538.51, "LAK, whole hole": 538.33}}, "change_from_the_perfect_film_eV": {"edge": {"r²SCAN, whole hole": -0.34, "r²SCAN, half a hole": -0.27, "LAK, whole hole": -0.32}, "mean energy": {"r²SCAN, whole hole": 0.11, "r²SCAN, half a hole": 0.07, "LAK, whole hole": 0.12}}, "run_times": ["r²SCAN ground state, with core levels and field gradients, in VASP, 2 runs (160 to 161 atoms): 626 to 686 s each on 16 vCPUs (AMD EPYC).", "r²SCAN single point with a core hole, and its absorption at that density, in VASP, 2 runs (160 to 161 atoms): 1,323 to 1,667 s each on 16 vCPUs (AMD EPYC, Intel Xeon).", "r²SCAN single point with half a core hole, and its absorption at that density, in VASP, 2 runs (160 to 161 atoms): 1,777 to 1,823 s each on 16 vCPUs (AMD EPYC, Intel Xeon).", "LAK single point with a core hole, and its absorption at that density, in VASP, 2 runs (160 to 161 atoms): 1,494 to 1,805 s each on 16 vCPUs (AMD EPYC, Intel Xeon).", "LAK ground state, with core levels and field gradients, in VASP, 2 runs (160 to 161 atoms): 616 to 777 s each on 16 vCPUs (AMD EPYC, Intel Xeon)."]}